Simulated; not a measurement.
{"compound": "Cr(C13H16)(CO)3", "formula": "C16H16CrO3", "g_per_mol": 308.3, "ligands_with_charges_guessed_from_their_bond_lengths": {"C13H16": "C1=CC(Cc2ccccc2)CCC1, bound by 6 C", "CO": "[C-]#[O+], bound by 1 C"}, "crystal": "The start is a measured structure (at 100 K, Jiadi Zhang et al., 2011, doi:10.1021/ja208935u; COD 4107222). As it's used here, it's in P2_1/c and is made of molecules, with 4 C16H16CrO3 in a primitive cell.", "method": "Plane-wave PAW DFT in VASP 6.6.1, at 520 eV, without spin–orbit coupling. rev-vdW-DF2 relaxed the crystal, with its cell and in its starting symmetry unless a mode at Γ proved clearly unstable, and the free molecule. r²SCAN-D4, r²SCAN+rVV10 and, in all but the dearest crystals, PBE0-D4 are single points on those structures. The compound is taken to stay this crystal and to evaporate whole: melting, other crystal forms, the loss of a ligand and decomposition weren't calculated, so a value doesn't show that it can be sublimed. Each molecule is in a cube that keeps it over 9 Å from its images, with a dipole correction. The crystal's k-mesh is 3×2×1 for its energies, in a primitive cell of 6.0×11.7×19.6 Å, and repeats over at least 10.5 Å for its relaxation. PBE0's exact exchange is cut off at 7 Å in both phases. No larger or smaller molecule was tried in the vapour. Its vibrations weren't calculated, so it has no vapour pressure, and the crystal's stability is untested.", "known_errors": ["In a check against measurements, rev-vdW-DF2 met our marks for enthalpies and temperatures, but missed our mark for changes between like compounds. They're mostly halides, carbonyls, cyclopentadienyls and β-diketonates, with no amide or alkoxide. Some vibrations, single points and gases' shapes were redone after its first scores.", "On 69 measured crystals the enthalpy's mean error was 13% in rev-vdW-DF2, 13% in r²SCAN-D4, 19% in r²SCAN+rVV10 and 11% in PBE0-D4, with biases of +8%, +3%, +17% and +3%. Part of that is the measurements', as two of one compound differ by 13% on average, in the 39 that have several. In rev-vdW-DF2 the change between 92 like pairs was off by 14 kJ/mol (81% of its mean size), with the right sign in 40 of the 53 changes of 10 kJ/mol or more.", "On 29, the kelvins at which a measured pressure is reached were off by 8%, 12%, 8% and 12%, in that order of methods, and the pressures by a mean 1.0, 1.6, 1.0 and 1.7 powers of ten. For the 16 metal-organics, hypothetical packings included, log10 of the calculated pressure over the measured one averaged +1.2, +1.9, +0.1 and +2.4, and 9 M(acac)3's entropies of sublimation were 12 to 20% too high, which r²SCAN+rVV10's high enthalpies offset.", "Hypothetical packings were off by 24% in 25 enthalpies and 15% in 6 temperatures, in rev-vdW-DF2. The worst temperature, ZrBr4's, was off by -44%.", "A second DFT program, our DFT code, repeated 44 early crystals' static energies on the same structures. It differed by a mean 1.5% in r²SCAN+rVV10, but was always lower in rev-vdW-DF2: by 4 to 7% for compounds with carbon, and by up to 18% for halides.", "In small crystals, 680 eV (six tested) or finer grids (five) moved the static energies by 0.6% at most. Another 3 Å on the least vacuum and the mesh's least repeat (eleven) moved them by up to 0.3%, or 2% in SbI3. A larger cell for the vibrations moved six crystals' entropies by up to 1.6%, and their lowest optical modes by up to 7%, but in 39 whose first cell had forces of over 0.04 eV/Å it moved the entropy by up to 6%, and in 17 of those a low mode by 10 to 58%. ", "For a random 30 early molecules of over 35 atoms, a longer search of the gas's shapes, from another seed, gained at most 0.6 kJ/mol (0.3% of the static energy). "], "spin": {"net_unpaired_electrons": "0", "about": "No other spin of the crystal's own molecule was calculated."}, "sublimation": [{"change": "Cr(C13H16)(CO)3, crystal → Cr(C13H16)(CO)3, gas", "static_energy_kJ_per_mol": {"rev-vdW-DF2": 135.4, "r²SCAN-D4": 128.9, "r²SCAN+rVV10": 144.6, "PBE0-D4": 124.1, "range": "20.5 kJ/mol, 15% of their mean size"}, "enthalpy_at_298_K_kJ_per_mol_guessed_as_2RT_less": {"rev-vdW-DF2": 130.5, "r²SCAN-D4": 123.9, "r²SCAN+rVV10": 139.6, "PBE0-D4": 119.1, "range": "20.5 kJ/mol, 16% of their mean size"}}], "parts_of_the_first_static_energy_kJ_per_mol": {"parting_the_rigid_molecules_in_rev-vdW-DF2": 138.5, "their_relaxing_in_the_gas_in_rev-vdW-DF2": -3.0, "the_D4_term_of_r²SCAN-D4": 73.9, "the_D4_term_of_PBE0-D4": 122.1}, "in_rev-vdW-DF2": {"mean_bonds_Å": {"measured": {"Cr–C": 2.095}, "relaxed_crystal": {"Cr–C": 2.091}, "gas": {"Cr–C": 2.083}}, "crystal": {"density_g_per_cm3": 1.502, "short_contacts_between_molecules_Å": {"C···H": 2.56, "O···H": 2.37, "H···H": 2.11, "Cr···C": 4.3}, "space_group": "P2_1/c", "hall_symbol": "-P 2ybc", "cell_Å_and_degrees": [5.973, 11.673, 20.205, 90.0, 104.578, 90.0], "fractional_sites": "Cr 0.8687 0.9780 0.7550; O 0.0523 0.0495 0.6360; O 0.5184 0.8365 0.6562; O 0.5172 0.1661 0.7281; C 0.9786 0.0218 0.6822; C 0.6563 0.8903 0.6958; C 0.6562 0.0922 0.7379; C 0.4862 0.2010 0.0274; C 0.3113 0.1358 0.9924; C 0.4618 0.3263 0.0412; C 0.2426 0.3768 0.9939; C 0.0341 0.2991 0.9913; C 0.9939 0.1747 0.8852; C 0.0677 0.1785 0.9646; C 0.0596 0.8293 0.8104; C 0.8759 0.8574 0.8406; C 0.2202 0.9142 0.8041; C 0.8559 0.9694 0.8642; C 0.1999 0.0275 0.8283; C 0.0176 0.0566 0.8582; H 0.6573 0.1622 0.0471; H 0.3429 0.0453 0.9832; H 0.4585 0.3385 0.0953; H 0.6167 0.3729 0.0355; H 0.2091 0.4630 0.0116; H 0.2698 0.3868 0.9422; H 0.8745 0.3374 0.9591; H 0.0091 0.2919 0.0434; H 0.8122 0.2031 0.8686; H 0.0997 0.2357 0.8645; H 0.9498 0.1188 0.9823; H 0.0705 0.7434 0.7901; H 0.7473 0.7926 0.8436; H 0.3571 0.8942 0.7789; H 0.7117 0.9908 0.8862; H 0.3206 0.0941 0.8214"}, "gas": {"Cr(C13H16)(CO)3": {"search": "The learned potential OrbMol-v2 relaxed 32 shaken starts, with any groups turned, and no other isomer tried. DFT relaxed the shape that it has in the crystal's start, and the potential's lowest. They ended within 0.3 kJ/mol. One ring was then turned halfway to its next atom and it was relaxed again, which gained under 0.3 kJ/mol, if anything.", "ligand_atoms_at_bonding_distance": "Cr has 9 C", "dipole_D": 6.43, "structure_Å": "Cr 1.022 -0.959 -0.967; O 3.653 0.414 -1.421; O 1.780 -2.938 -3.095; O -0.188 0.791 -3.084; C 2.626 -0.121 -1.252; C 1.483 -2.162 -2.270; C 0.292 0.103 -2.267; C -1.772 2.183 3.670; C -1.774 1.127 2.845; C -2.393 3.508 3.329; C -2.711 3.625 1.836; C -3.363 2.338 1.325; C -1.386 1.067 0.337; C -2.429 1.127 1.487; C 1.154 -2.462 0.649; C -0.126 -2.545 0.033; C 1.604 -1.221 1.137; C -0.944 -1.403 -0.062; C 0.778 -0.066 1.041; C -0.496 -0.139 0.433; H -1.303 2.090 4.655; H -1.288 0.199 3.164; H -3.317 3.639 3.927; H -1.724 4.326 3.648; H -3.368 4.489 1.649; H -1.777 3.817 1.279; H -3.663 2.443 0.269; H -4.286 2.152 1.903; H -1.926 1.051 -0.625; H -0.769 1.980 0.352; H -3.037 0.204 1.406; H 1.803 -3.337 0.686; H -0.459 -3.489 -0.401; H 2.606 -1.133 1.559; H -1.907 -1.465 -0.573; H 1.147 0.898 1.394"}}}, "run_times": ["r²SCAN single point on a molecule, to choose its spin, in VASP (36 atoms): 70 s on 16 vCPUs (AMD EPYC).", "rev-vdW-DF2 relaxation of a crystal and its cell in VASP (144 atoms): 3,057 s on 16 vCPUs (AMD EPYC).", "single points on a crystal, up to r²SCAN+rVV10, in VASP (144 atoms): 1,755 s on 16 vCPUs (AMD EPYC).", "single points on a crystal, up to PBE0, in VASP (144 atoms): 7,480 s on 32 vCPUs (Intel Xeon).", "rev-vdW-DF2 single point on a molecule in its crystal's shape, in VASP (36 atoms): 373 s on 16 vCPUs (AMD EPYC).", "a search of a molecule's shapes, with the learned potential OrbMol-v2 (36 atoms): 106 s on 8 vCPUs (Intel Xeon).", "rev-vdW-DF2 relaxation of a molecule in VASP, 3 runs (36 atoms): 2,469 to 3,696 s each on 16 vCPUs (AMD EPYC).", "single points on a molecule, up to r²SCAN+rVV10, in VASP (36 atoms): 751 s on 16 vCPUs (AMD EPYC).", "single points on a molecule, up to PBE0, in VASP (36 atoms): 466 s on 16 vCPUs (AMD EPYC)."]}